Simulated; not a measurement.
{"formula": "TlAgBiCl6", "space_group": "C2", "property": "band gap", "method": {"name": "HSE06, without phonons or spin–orbit coupling, but for the values that name the coupling", "program": "dft", "known_error": "We have no test on such magnets, and in our tests on 44 magnetic insulators of 3d metals HSE06 missed the measured gap by 0.7 eV on average."}, "notes": ["Whether the gap is direct is judged in the zone of the magnetic cell, which is twice as large as the crystal's primitive cell and folds its bands.", "That is with the moments along c, and is only an estimate, since a magnet's band edges may be other states in the two methods.", "The remaining notes are on the crystal's structure and ground state.", "r²SCAN+rVV10 can choose the wrong magnetic order, or give one to a crystal that really has none."], "values": {"band_gap_eV": 0.86, "gap_type": "indirect, but nearly direct", "least_direct_gap_eV": 0.88, "band_gap_with_spin_orbit_eV": 0.84, "sizes_of_the_largest_moments_within_atomic_spheres_μB": {"Ag": 0.38, "Cl": 0.12}}, "structure": {"cell": {"a": 7.059, "b": 11.704, "c": 6.555, "beta": 93.42}, "sites": [["Tl", "2a", 0, 0, 0], ["Ag", "2b", 0, 0.327, 0.5], ["Bi", "2b", 0, 0.6662, 0.5], ["Cl", "4c", 0.1386, 0.4765, 0.7314], ["Cl", "4c", 0.1745, 0.809, 0.7548], ["Cl", "4c", 0.1767, 0.1769, 0.7098]], "relaxed_in": "r²SCAN+rVV10", "starting_structure": "a calculated one from the Alexandria database"}, "ground_state": {"method": "r²SCAN+rVV10", "program": "dft", "energy_above_hull_meV_per_atom": 64, "band_gap_eV": 0.3, "band_gap_with_spin_orbit_eV": 0.29, "magnetic_order": "antiferromagnetic"}, "notes_on_the_results": {"notes": ["The gap with spin–orbit coupling is HSE06's, less the 0.02 eV that the coupling takes from the gap in r²SCAN+rVV10 on this structure.", "The coupling changes the ground state's gap by at most a third, and on average narrows its direct gaps by under a third of the least one, so the bands are taken not to be inverted by it."]}, "run_times": {"this_property": ["HSE06 single point with band energies (18 atoms, 18 k-points, bands at 10 k-points, spin-polarised): 76 s on 32 vCPUs (Intel Xeon).", "PBEsol+U single point (18 atoms, 9 k-points, spin-polarised): 15 s on 4 vCPUs (AMD EPYC).", "HSE06 single point (18 atoms, 18 k-points, spin-polarised): 24 s on 32 vCPUs (AMD EPYC).", "Together these used 54 vCPU-minutes."]}}